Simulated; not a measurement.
{"formula": "NaCuSe", "space_group": "P4/nmm", "property": "Seebeck coefficient against doping and temperature", "of": {"carriers": "electrons"}, "method": {"name": "Boltzmann equation at a constant relaxation time, on r²SCAN's bands with spin–orbit coupling", "program": "The DFT code and BoltzTraP2 26.3.1", "known_error": "In our tests on 18 doped crystals with gaps under 1 eV in r²SCAN, it missed 76 measured coefficients by 24 μV/K in the median, and nine in ten by under 100."}, "notes": ["BoltzTraP2 interpolated the bands from 215 k-points that symmetry leaves distinct, and misses further points near the edges by about 1 meV.", "The undoped values hang on the gap, and the coefficient above all on the assumption that electrons and holes have the same relaxation time. At 300 K they hold only for a perfect crystal, since a real one's defects can outnumber so few carriers. At 300 K the coefficient can be tens of μV/K off, since the sums count no state over 18 kT from the Fermi level.", "Each mass is that of one parabolic band with as many electrons and the same conductivity or Seebeck coefficient. Those are of the electrons alone, and count the undoped crystal's own among them.", "The values without an axis are for grains of all orientations side by side.", "While one sign of carrier conducts, the coefficient depends on how the relaxation time changes with energy, and not on its length. The second set of values has scattering in proportion to the density of states, which in doped crystals missed measurements by more, nearly always falling short, and sometimes had the wrong sign.", "The highest power factor is sought among the dopings of 10¹⁷ to 10²¹ per cm³ that give the coefficient the carriers' own sign, and leave the Fermi level within 0.5 eV of the gap.", "Doping only moves the Fermi level in the static crystal's bands, which is crude at 10²¹ per cm³. Phonon drag and polarons are left out, and whether the crystal can be so doped or so heated isn't calculated.", "The remaining notes are on the crystal's structure and ground state.", "A real form can lie above another if it is made at high pressure or temperature. DFT can also misrank two forms, as r²SCAN puts rutile above anatase, and hcp Co above bcc.", "r²SCAN puts Cu's and Ag's filled d levels too high, so such a compound's gap is typically 0.6 to 1.1 eV too narrow, and can close."], "caution": "Some of these results are doubtful; see the notes after them.", "structure": {"origin_choice": 2, "cell": {"a": 4.053, "c": 6.826}, "sites": [["Na", "2c", 0.25, 0.25, 0.338], ["Cu", "2a", 0.75, 0.25, 0], ["Se", "2c", 0.25, 0.25, 0.7772]], "relaxed_in": "r²SCAN", "starting_structure": "a measured one from the Crystallography Open Database"}, "values": {"net_doping_per_cm3": [1e+18, 1e+19, 1e+20, 1e+21], "seebeck_coefficient_microvolt_per_K": {"300 K": [-230, -82, -25, null], "600 K": [-319, -149, -50, null], "900 K": [-242, -195, -74, null]}, "seebeck_coefficient_with_scattering_by_density_of_states_microvolt_per_K": {"300 K": [-176, -44, -6, null], "600 K": [-260, -92, -13, null], "900 K": [-247, -132, -23, null]}, "seebeck_coefficient_by_axis_microvolt_per_K": {"a": {"300 K": [-229, -81, -24, null], "600 K": [-315, -146, -48, null], "900 K": [-216, -191, -72, null]}, "c": {"300 K": [-234, -86, -27, null], "600 K": [-327, -154, -54, null], "900 K": [-309, -204, -79, null]}}, "conductivity_over_relaxation_time_1e18_per_ohm_m_s": {"300 K": [0.21, 1.8, 12, null], "600 K": [0.19, 1.7, 12, null], "900 K": [0.4, 1.6, 11, null]}, "conductivity_over_relaxation_time_by_axis_1e18_per_ohm_m_s": {"a": {"300 K": [0.23, 1.9, 12, null], "600 K": [0.2, 1.8, 12, null], "900 K": [0.43, 1.7, 12, null]}, "c": {"300 K": [0.17, 1.6, 11, null], "600 K": [0.16, 1.5, 11, null], "900 K": [0.33, 1.4, 11, null]}}, "undoped_seebeck_coefficient_microvolt_per_K": {"300 K": -644, "600 K": -318, "900 K": -213}, "undoped_seebeck_coefficient_with_scattering_by_density_of_states_microvolt_per_K": {"300 K": -874, "600 K": -423, "900 K": -270}, "undoped_seebeck_coefficient_by_axis_microvolt_per_K": {"a": {"300 K": -579, "600 K": -273, "900 K": -174}, "c": {"300 K": -842, "600 K": -450, "900 K": -321}}, "undoped_conductivity_over_relaxation_time_1e18_per_ohm_m_s": {"300 K": 5.4e-05, "600 K": 0.03, "900 K": 0.32}, "undoped_conductivity_over_relaxation_time_by_axis_1e18_per_ohm_m_s": {"a": {"300 K": 6.1e-05, "600 K": 0.034, "900 K": 0.35}, "c": {"300 K": 4e-05, "600 K": 0.023, "900 K": 0.25}}, "undoped_carriers_of_each_sign_per_cm3": {"300 K": 220000000000000.0, "600 K": 1.4e+17, "900 K": 1.7e+18}, "fermi_level_above_the_conduction_band_bottom_eV": {"300 K": [0.01, 0.12, 0.44, null], "600 K": [-0.06, 0.1, 0.43, null], "900 K": [-0.08, 0.06, 0.42, null]}, "conductivity_mass_in_electron_masses": {"300 K": [0.14, 0.16, 0.24, null], "600 K": [0.15, 0.17, 0.24, null], "900 K": [0.17, 0.18, 0.25, null]}, "seebeck_mass_in_electron_masses": {"300 K": [0.12, 0.13, 0.18, null], "600 K": [0.13, 0.14, 0.18, null], "900 K": [0.14, 0.15, 0.18, null]}, "highest_power_factor_over_relaxation_time_1e10_W_per_m_K2_s": {"300 K": 1.4, "600 K": 3.8, "900 K": 6.9}, "doping_at_that_power_factor_per_cm3": {"300 K": 4e+18, "600 K": 1e+19, "900 K": 3e+19}, "seebeck_coefficient_at_that_power_factor_microvolt_per_K": {"300 K": -136, "600 K": -130, "900 K": -125}, "gap_of_these_bands_eV": 0.52}, "ground_state": {"method": "r²SCAN", "program": "dft", "energy_above_hull_meV_per_atom": 41, "magnetic_order": "none"}, "notes_on_the_results": {"notes": ["The undoped crystal's own electrons and holes change the coefficient by 10 μV/K or more up to 10¹⁸ per cm³ at 900 K, and the second set's often at heavier doping and lower temperature too. Those values hang on the gap, and on giving electrons and holes the same relaxation time. r²SCAN usually makes a gap too narrow. HSE06 gives these bands a gap of 1.16 eV.", "The bands have a gap of 0.52 eV, against a gap of 0.57 eV without spin–orbit coupling.", "Within 0.3 eV of their bottom, the conduction bands have minima at Γ (one valley).", "A null Seebeck coefficient at one doping is where the Fermi level would lie over 0.5 eV beyond the gap, which wasn't calculated.", "The remaining notes are on the crystal's structure and ground state.", "Another structure of this formula, one built by analogy with a form of KCuSe, in space group P6_3/mmc, lies 16 meV per atom below the crystal."]}, "run_times": {"this_property": ["r²SCAN+SOC single point with band energies, 3 runs (6 atoms, 150 k-points): from 5 s (bands at 92 k-points) to 10 s (bands at 89 k-points) on 16 vCPUs, summing to 21 s.", "r²SCAN+SOC single point with band energies (6 atoms, 150 k-points, bands at 8 k-points): 16 s on 4 vCPUs (Intel Xeon).", "BoltzTraP2, band interpolation and Boltzmann transport (6 atoms, 5 bands, 215 irreducible k-points): 11 s on 4 vCPUs (AMD EPYC).", "BoltzTraP2, band interpolation and search for valleys (6 atoms, 5 bands, 215 irreducible k-points): 10 s on 4 vCPUs (AMD EPYC).", "Together these used 8.1 vCPU-minutes."]}}